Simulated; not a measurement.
{"formula": "CsUZrTe5", "space_group": "Pmma", "property": "a calculation that gave no result", "of": {"calculation": "a slab", "settings": {"faces": 3, "most_electrons": 2100, "hybrid_electrons": 1200, "states": true, "thickness": 12, "hybrid": false}, "face": "(0 0 1)", "cut": "2 of 2"}, "method": {"name": "a slab, for the crystal as relaxed in r²SCAN+rVV10", "program": "dft"}, "notes": ["The remaining notes are on the crystal's structure and ground state.", "A partly filled 5f shell has several states in r²SCAN, and a calculation can end in one that is up to 0.1 eV per atom above the lowest, with another gap and another ranking of the magnetic orders. In our tests, r²SCAN's volumes for metals with moments on uranium ran from 4% too small to 7% too large.", "DFT can miss strong correlation in the 5f bands of uranium, so the real states at the Fermi level may be quite different.", "r²SCAN+rVV10 can give a metal moments that are too large, or that the real one lacks, and can choose the wrong order."], "caution": "Some of these results are doubtful; see the notes after them.", "structure": {"cell": {"a": 6.299, "b": 8.374, "c": 10.61}, "sites": [["Cs", "2e", 0.25, 0, 0.2127], ["U", "2f", 0.25, 0.5, 0.6621], ["Zr", "2b", 0, 0.5, 0], ["Te", "2f", 0.25, 0.5, 0.2284], ["Te", "4h", 0, 0.2468, 0.5], ["Te", "4k", 0.25, 0.2492, 0.8804]], "relaxed_in": "r²SCAN+rVV10", "starting_structure": "a measured one from the Crystallography Open Database"}, "ground_state": {"method": "r²SCAN+rVV10", "program": "dft", "energy_above_hull_meV_per_atom": 0, "magnetic_order": "antiferromagnetic", "kind_of_order_is_decided_in_this_method": false}, "notes_on_the_results": {"notes": ["Those differ slightly, which adds to the error of any difference between the runs, and can by itself fail a check.", "The slab of (0 0 1) gave no values. A run needed more time or memory than it was given.", "The remaining notes are on the crystal's structure and ground state.", "The ground state's moments on uranium are the spins alone, without the orbital moments that spin–orbit coupling brings. The real moments on uranium, and their order, may be quite different, and in many such metals they vanish.", "The magnetic order is undecided, since the lowest states are too close to rank with confidence."]}, "run_times": {"this_calculation": ["The learned potential PET-OMat, first guess at the structure, which DFT may not use (32 atoms): 11 s on 4 vCPUs (AMD EPYC).", "The learned potential PET-OMat, screening and relaxations of candidate slabs, 3 runs (at most 96 atoms): from 1.9 min (1 face) to 8.8 min (12 faces) on 16 vCPUs, summing to 13 min.", "r²SCAN+rVV10 relaxation in a fixed cell (32 atoms, 24 k-points, spin-polarised, cell with vacuum, 5 steps): 36 min on 16 vCPUs (Intel Xeon).", "r²SCAN+rVV10 relaxation in a fixed cell, 2 runs (64 atoms, spin-polarised, cell with vacuum): 97 min (9 k-points, 4 steps) and 2.5 h (12 k-points, 11 steps) on 32 vCPUs.", "r²SCAN+rVV10 single point, 2 runs (32 atoms, spin-polarised, cell with vacuum): 5.1 min (36 k-points) and 5.5 min (54 k-points) on 16 vCPUs (Intel Xeon).", "r²SCAN+rVV10 single point, 3 runs (32 atoms, spin-polarised): from 6.9 min (252 k-points) to 15 min (180 k-points) on 16 vCPUs, summing to 32 min.", "r²SCAN+rVV10 single point (64 atoms, 18 k-points, spin-polarised, cell with vacuum): 30 min on 32 vCPUs (AMD EPYC).", "r²SCAN+rVV10 relaxation in a fixed cell (32 atoms, 18 k-points, spin-polarised, cell with vacuum, 6 steps): 4.1 min on 16 vCPUs (Intel Xeon).", "r²SCAN+rVV10 single point, with its SCF unconverged, 2 runs (64 atoms, 20 k-points, spin-polarised, cell with vacuum): 64 min to 2.1 h each on 32 vCPUs (AMD EPYC).", "r²SCAN+rVV10 single point, out of memory (64 atoms, 20 k-points, spin-polarised, cell with vacuum): 6 s on 32 vCPUs (AMD EPYC).", "Together these used 276 vCPU-hours."]}}